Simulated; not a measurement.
{"film": "amorphous In–Ga–Zn oxide (In:Ga:Zn = 5:1:6)", "defect": "one added H", "series": "Added H atoms in amorphous In–Ga–Zn oxide (In:Ga:Zn = 5:1:6), from site to site", "method": "Plane-wave PAW DFT in our DFT code, at the one k-point (¼, ¼, ¼) and at the film's own fixed lattice. r²SCAN found the structures, with the middle of a smooth cutoff at 330 eV in the searches and then at 540 eV. HSE06, DD-PBE0 and HISS are single points at those structures, at 510 eV. DD-PBE0 has 1/ε∞ = 0.256 of exact exchange, by the film's calculated ε∞, and HISS is a double range-separated hybrid. An even number of electrons was relaxed without spin, and then tested for a lower magnetic state in r²SCAN, but in the hybrids only at saddles with a narrow gap. \"HSE06, relaxed\" is no single point, but has each structure converged again in HSE06. At each charge DFT relaxed starting structures about the site, and for a full shell that stayed there a learned potential proposed more. The lowest form at the site was taken, which needn't be the lowest in the cell. Where hops were searched, it then settled, step by step, into any lower minimum that it reaches with its electrons kept, either over less than 0.2 eV or, if that minimum is no hop away, by a way no higher than its lowest hop. Values are for the settled form unless they say otherwise. H was searched throughout one sphere, of radius 3.5 Å about an O, so its forms lie at different places. At +1 it's a hydroxyl. At −1 it was searched as H⁻ on metal, and separately as a hydroxyl beside two electrons that metals trap within 4.2 Å of the H, and a level takes the lower of those in each method unless it says otherwise. That second search mostly began by drawing two metals together as the O between them made way. It had no learned potential, hops or settling, so how fast its form arises is unknown, and charge 0 wasn't started from it. A hop moves an O or H by over 1.5 Å to another site, or changes what an H is bonded to. It keeps any trapped electrons at every minimum and saddle on its way, and in r²SCAN has a barrier back of at least 0.15 eV. Its barrier is r²SCAN's highest saddle over the start, with no zero-point energy or correction for images. Where it has several, those within 0.1 eV of that one were tested too, and some lower ones, as where its prefactor is large. Its rate adds the waiting time over any of them that lengthens the wait by a quarter or more in some method. An untested one may still be the slowest. A rate is along that one way, and counts no time in any minimum but the start. A hop's end may fall further. A single hop may be undone, so these aren't the activation energies of diffusion. Climbing-image nudged elastic bands (NEBs) ran towards the likeliest neighbouring minima. A saddle was sought at each hump, and any that converged was relaxed down both sides, until saddles, or NEBs with no hump, joined the two ends, or a few rounds had run. The lowest hops found are given, with each sort of end in turn. Rates are from harmonic transition-state theory with quantum modes and no thermal expansion, times Skodje and Truhlar's tunnelling factor for a parabolic barrier. A prefactor is one saddle's rate divided by exp(−barrier/kT), so it includes the zero-point energy, which the barrier leaves out. Every method's rate has r²SCAN's prefactor, in which any other mode within 15 cm⁻¹ of zero counts as 15. The modes are the whole cell's, at the lower cutoff. Structures and charges are r²SCAN's. In, Ga and Zn count as bonded to O within 2.65, 2.35 and 2.5 Å, and to H within 2.45, 2.2 and 2.25. A bond to O is broken or made if it passes that by 0.15 Å on both sides. Coordinates are in Å from the O, the vacant site, the H or the middle of two H.", "film's_making": "The film is modelled by 7 cubic, periodic and stoichiometric cells of 162 atoms, with no surface and no hydrogen of their own. A learned potential cooled each from a melt, at 10 K/ps from 1,900 to 700 K, at no pressure. 1 more of this film's cells was dropped for beginning to crystallise. r²SCAN relaxed the cells to zero pressure, though a cube keeps a shear stress of about 1 GPa, and aged them: it put a vacancy (neutral, and +2) or a proton at each O, or a hydride beside each metal atom, relaxed, undid that and relaxed again, and kept any form that was over 0.04 eV lower with no O–O or metal–metal bond. A wider search can still find lower ones. A sputtered or ALD film isn't made so, and its structure may differ.", "known_errors": "At 34 sites r²SCAN's search was repeated with twice the effort and another seed. Of their 50 lowest barriers, 37 stayed within 0.05 eV. The rest moved by a median of 24%, and three several-fold, mostly as the defect began in another form. At the full cutoff and with opposite finite differences, 12 hops' r²SCAN prefactors moved by 0.08 of a decade (root mean square; 20%), but the harmonic approximation itself wasn't tested. Converged again in cells eight times as large, in r²SCAN at the lower cutoff, 61 barriers moved by 0.10 eV (root mean square; 12% of their mean), and most where the defect rearranges the film widely. Nine more had saddles whose filled level lay over r²SCAN's conduction edge or within 0.3 eV of it, and at least four of those ionised. Even with their electrons kept at the defect, the nine fell by 25% on average (17% in HSE06 at those structures), and two by over 75%. At the same structures, 31 r²SCAN barriers differed in VASP by 0.05 eV (root mean square; 6%). Against the RPA at the same structures, 36 barriers of defects with H were on average 12% lower in r²SCAN, and 7 to 8% in HSE06 and DD-PBE0, while HISS's scattered by 12%. For 24 of bare vacancies, the root mean square difference was 5% in HSE06 and DD-PBE0, 10% in r²SCAN and 14% in HISS. ", "lab_check": "We found no measurement of single hops in a film, or of H⁻'s, so only H⁺'s long-range diffusion was tested. For H⁺ in crystalline In₂O₃, HSE06's diffusivity at 450 °C was 6 times the measured one, within our bar of 30 times, but its activation energy was 44% (0.21 eV) too high, which misses our bar of 25%. In amorphous InGaZnO₄, HSE06's diffusivity (a geometric mean of eight cells) was off from four measured ones by a factor of 12 (from the logarithms' root mean square), within the bar of 30, being about 12 times too low at 100 °C and 19 times too high at 400. Its activation energy was 54% (0.44 eV) over the slope through those four, which misses the bar of 25%, and the other methods' were 46 to 68% over. The search was widened after the first comparison, in which HSE06 had a factor of 14 and 61%. The four are from one study, by way of a later paper's figure, of films rich in H whose ratio we took to be 1:1:1, and don't lie on one line: deuterium's slope up to 200 °C is 0.89 eV, and H's from 300 °C is 1.29. In crystalline ZnO, where we set no bar as measured slopes disagree, HSE06's diffusivity at 300 °C was about 85 times two measured ones, which traps may lower. Models of films' anneals and transistors' drift that were built on like calculations have missed their tests against measurements.", "cell": {"atoms": "In30 Ga6 Zn36 O90", "side_Å": 12.76, "film's_density_g/cm³": 6.14}, "site": "cell 2, site 112, an O that was chosen at random, apart from its cell's others", "charges": [{"charge": "+1", "start": {"hydrogen_is": "a hydroxyl", "hydrogen": [{"nearest_O_Å": 0.971, "next_O_Å": 2.41, "between_those_O_Å": 3.35, "nearest_O's_metals": "Zn at 2.03 Å (4 O), In at 2.25 Å (6 O), In at 2.33 Å (6 O)", "Bader_charge_e": 0.57}]}, "search": "17 relaxations at neighbouring places, 26 NEBs and 33 saddles", "hops": [{"hop": "the proton moves to another O", "saddles_on_the_way": 1, "H_moves_Å": [1.26], "film's_change": {"furthest_move": "O by 0.66 Å", "move_over_0.5_Å": "1 O"}, "saddle": {"its_unstable_mode_moves_most": "H", "hydrogen": [{"nearest_O_Å": 1.211, "next_O_Å": 1.25, "between_those_O_Å": 2.38, "nearest_O's_metals": "Zn at 1.94 Å (4 O), Zn at 2.03 Å (4 O), In at 2.07 Å (4 O)", "Bader_charge_e": 0.6}], "atoms_within_3.5_Å_of_the_moving_H_xyz": "H 0.00 0.00 0.00; O -0.71 0.78 -0.59; O 0.74 -0.26 0.97; Zn -0.34 1.42 1.30; Zn 0.33 1.51 -2.05; O -0.79 -1.65 -1.95; In -2.17 -0.15 -1.72; O 2.06 0.77 -1.73; In 2.78 0.06 0.34; O -1.90 0.54 2.02; Zn 1.20 -2.22 -1.52; Zn -2.08 -1.39 1.84; In 1.07 -1.43 2.87; O 2.83 -1.87 -0.60", "imaginary_wavenumber_cm⁻¹": 1056}, "end": {"hydrogen_is": "a hydroxyl", "hydrogen": [{"nearest_O_Å": 0.988, "next_O_Å": 1.86, "between_those_O_Å": 2.63, "nearest_O's_metals": "Zn at 1.98 Å (4 O), Zn at 2.10 Å (4 O), In at 2.13 Å (4 O)", "Bader_charge_e": 0.61}]}, "end_over_the_start_eV": {"r²SCAN": 0.39, "HSE06": 0.41, "DD-PBE0": 0.41, "HISS": 0.46, "HSE06, relaxed": 0.41}, "barrier_eV": {"r²SCAN": 0.59, "HSE06": 0.62, "DD-PBE0": 0.63, "HISS": 0.71, "HSE06, relaxed": 0.63}, "barrier's_range_across_methods": {"eV": 0.11, "percent_of_their_mean": 17}, "zero-point_change_eV": -0.11, "rates": {"100 °C": {"prefactor_THz": 85.0, "log10_of_the_rate_per_second": {"r²SCAN": 5.9, "HSE06": 5.5, "DD-PBE0": 5.4, "HISS": 4.4, "HSE06, relaxed": 5.5}, "range_in_decades": 1.5, "H's_rate_over_D's": 4.5}, "250 °C": {"prefactor_THz": 24.0, "log10_of_the_rate_per_second": {"r²SCAN": 7.7, "HSE06": 7.4, "DD-PBE0": 7.3, "HISS": 6.6, "HSE06, relaxed": 7.4}, "range_in_decades": 1.1, "H's_rate_over_D's": 3.0}, "400 °C": {"prefactor_THz": 13.0, "log10_of_the_rate_per_second": {"r²SCAN": 8.6, "HSE06": 8.4, "DD-PBE0": 8.4, "HISS": 7.8, "HSE06, relaxed": 8.4}, "range_in_decades": 0.8, "H's_rate_over_D's": 2.4}}}, {"hop": "the proton moves to another O", "saddles_on_the_way": 1, "H_moves_Å": [2.22], "film's_change": {"furthest_move": "O by 0.83 Å", "move_over_0.5_Å": "1 O", "bonds_broken": "1 In–O"}, "saddle": {"its_unstable_mode_moves_most": "H", "hydrogen": [{"nearest_O_Å": 1.161, "next_O_Å": 1.28, "between_those_O_Å": 2.37, "nearest_O's_metals": "Zn at 1.86 Å (4 O), Zn at 1.95 Å (4 O), In at 2.22 Å (6 O)", "Bader_charge_e": 0.61}], "atoms_within_3.5_Å_of_the_moving_H_xyz": "H 0.00 0.00 0.00; O 0.84 -0.53 -0.60; O -0.48 0.97 0.67; In 1.55 1.49 -0.01; Zn -0.18 -0.89 -2.12; In -0.15 -0.07 2.56; O 1.82 0.55 1.95; Zn 2.09 -1.79 0.19; O -0.11 -2.12 1.82; Zn -1.62 2.52 0.48; O 0.70 2.21 -2.12; O -2.10 -0.26 -2.42; O -0.89 -2.81 -1.77", "imaginary_wavenumber_cm⁻¹": 764}, "end": {"hydrogen_is": "a hydroxyl", "hydrogen": [{"nearest_O_Å": 0.992, "next_O_Å": 1.82, "between_those_O_Å": 2.77, "nearest_O's_metals": "Zn at 1.92 Å (4 O), Zn at 2.00 Å (4 O), In at 2.31 Å (6 O)", "Bader_charge_e": 0.61}]}, "end_over_the_start_eV": {"r²SCAN": 0.42, "HSE06": 0.38, "DD-PBE0": 0.38, "HISS": 0.33, "HSE06, relaxed": 0.39}, "barrier_eV": {"r²SCAN": 0.66, "HSE06": 0.6, "DD-PBE0": 0.6, "HISS": 0.58, "HSE06, relaxed": 0.61}, "barrier's_range_across_methods": {"eV": 0.08, "percent_of_their_mean": 13}, "zero-point_change_eV": -0.08, "rates": {"100 °C": {"prefactor_THz": 26.0, "log10_of_the_rate_per_second": {"r²SCAN": 4.5, "HSE06": 5.3, "DD-PBE0": 5.3, "HISS": 5.6, "HSE06, relaxed": 5.2}, "range_in_decades": 1.1, "H's_rate_over_D's": 3.9}, "250 °C": {"prefactor_THz": 9.9, "log10_of_the_rate_per_second": {"r²SCAN": 6.7, "HSE06": 7.2, "DD-PBE0": 7.2, "HISS": 7.5, "HSE06, relaxed": 7.1}, "range_in_decades": 0.8, "H's_rate_over_D's": 2.7}, "400 °C": {"prefactor_THz": 6.0, "log10_of_the_rate_per_second": {"r²SCAN": 7.9, "HSE06": 8.3, "DD-PBE0": 8.3, "HISS": 8.5, "HSE06, relaxed": 8.2}, "range_in_decades": 0.6, "H's_rate_over_D's": 2.3}}}, {"hop": "the proton moves to another O", "saddles_on_the_way": 2, "at_the_highest": "H turns on its O", "H_moves_Å": [3.01], "film's_change": {"furthest_move": "O by 0.53 Å", "move_over_0.5_Å": "1 O", "bonds_broken": "1 In–O"}, "saddle": {"its_unstable_mode_moves_most": "H", "hydrogen": [{"nearest_O_Å": 0.961, "next_O_Å": 2.4, "between_those_O_Å": 2.84, "nearest_O's_metals": "Zn at 1.98 Å (4 O), In at 2.13 Å (6 O)", "Bader_charge_e": 0.5}], "atoms_within_3.5_Å_of_the_moving_H_xyz": "H 0.00 0.00 0.00; O 0.27 0.27 -0.88; Zn -0.98 1.81 -0.79; In 0.77 -1.31 1.68; O -2.22 0.86 0.35; O 0.33 0.61 2.51; Zn -2.45 -1.08 0.33; In 2.37 0.41 -1.23; O 2.54 -0.58 0.78; O -1.34 -1.62 1.93; Zn -1.69 1.03 2.22; O 0.72 -3.22 0.76", "imaginary_wavenumber_cm⁻¹": 372}, "end": {"hydrogen_is": "a hydroxyl", "hydrogen": [{"nearest_O_Å": 0.98, "next_O_Å": 1.91, "between_those_O_Å": 2.69, "nearest_O's_metals": "Ga at 2.00 Å (5 O), Zn at 2.14 Å (4 O), In at 2.31 Å (6 O)", "Bader_charge_e": 0.58}]}, "end_over_the_start_eV": {"r²SCAN": 0.65, "HSE06": 0.66, "DD-PBE0": 0.67, "HISS": 0.74, "HSE06, relaxed": 0.64}, "barrier_eV": {"r²SCAN": 0.84, "HSE06": 0.81, "DD-PBE0": 0.82, "HISS": 0.82, "HSE06, relaxed": 0.81}, "barrier's_range_across_methods": {"eV": 0.02, "percent_of_their_mean": 3}, "zero-point_change_eV": -0.01, "rates": {"100 °C": {"prefactor_THz": 8.7, "log10_of_the_rate_per_second": {"r²SCAN": 1.6, "HSE06": 1.9, "DD-PBE0": 1.9, "HISS": 1.9, "HSE06, relaxed": 1.9}, "range_in_decades": 0.3, "H's_rate_over_D's": 1.5}, "250 °C": {"prefactor_THz": 8.5, "log10_of_the_rate_per_second": {"r²SCAN": 4.9, "HSE06": 5.1, "DD-PBE0": 5.1, "HISS": 5.1, "HSE06, relaxed": 5.1}, "range_in_decades": 0.2, "H's_rate_over_D's": 1.4}, "400 °C": {"prefactor_THz": 8.6, "log10_of_the_rate_per_second": {"r²SCAN": 6.7, "HSE06": 6.8, "DD-PBE0": 6.8, "HISS": 6.8, "HSE06, relaxed": 6.8}, "range_in_decades": 0.2, "H's_rate_over_D's": 1.4}}}]}, {"charge": "−1", "start": {"hydrogen_is": "H on metal", "hydrogen": [{"nearest_O_Å": 2.514, "its_metals": "Zn at 1.74 Å (4 O), Zn at 1.74 Å (3 O), Zn at 1.77 Å (4 O)", "Bader_charge_e": -0.44}]}, "search": "22 relaxations at neighbouring places, 18 NEBs and 25 saddles", "ionising": "It can give electrons to the conduction band, as it becomes a hydroxyl. In r²SCAN the lowest such way found has its top 0.87 eV over the start. That is only an upper bound, and has no rate, since the band lies well over its true edge at this k-point.", "hops": [{"hop": "from H on metal to a hydroxyl", "saddles_on_the_way": 2, "H_moves_Å": [1.68], "film's_change": {"furthest_move": "Zn by 0.81 Å", "move_over_0.5_Å": "2 Zn and 1 O", "bonds_broken": "1 In–O and 3 Zn–O", "bonds_made": "1 Zn–O"}, "saddle": {"its_unstable_mode_moves_most": "H", "hydrogen": [{"nearest_O_Å": 1.506, "its_metals": "Zn at 1.75 Å (3 O), Zn at 1.87 Å (3 O)", "Bader_charge_e": -0.06}], "atoms_within_3.5_Å_of_the_moving_H_xyz": "H 0.00 0.00 0.00; O 1.37 0.41 -0.47; Zn -1.38 0.82 -0.70; Zn -1.02 -1.56 0.13; Zn -1.51 0.57 1.72; Zn 1.27 2.16 0.26; O -0.64 0.25 -2.48; O -0.14 1.99 1.63; In 2.13 -1.45 0.35; O 0.46 -2.80 0.44; Zn 1.45 0.03 -2.49; O -1.30 -2.47 -1.65; O 2.05 -1.87 -1.75; O -3.28 0.57 -0.58; O -2.56 -1.86 1.23; O -1.66 2.62 -1.38", "imaginary_wavenumber_cm⁻¹": 1100}, "end": {"hydrogen_is": "a hydroxyl", "hydrogen": [{"nearest_O_Å": 0.984, "next_O_Å": 2.31, "between_those_O_Å": 2.84, "nearest_O's_metals": "Zn at 1.96 Å (4 O), Zn at 2.17 Å (5 O), In at 2.27 Å (6 O)", "Bader_charge_e": 0.5}], "trapped_electrons": {"of_the_highest_filled_level": "Zn with 3 O has 12% (and gains 0.44 e), Zn with 3 O has 11% (and gains 0.35 e), Zn with 3 O has 10% (and gains 0.28 e)", "closest_of_those_metals": "Zn–Zn at 2.37 Å, against 2.71 in the perfect film"}}, "end_over_the_start_eV": {"r²SCAN": -0.01, "HSE06": 0.0, "DD-PBE0": 0.01, "HISS": 0.13, "HSE06, relaxed": -0.03}, "barrier_eV": {"r²SCAN": 0.8, "HSE06": 0.86, "DD-PBE0": 0.87, "HISS": 0.99, "HSE06, relaxed": 0.85}, "barrier's_range_across_methods": {"eV": 0.19, "percent_of_their_mean": 21}, "zero-point_change_eV": -0.07, "rates": {"100 °C": {"prefactor_THz": 180.0, "log10_of_the_rate_per_second": {"HSE06": 2.6, "DD-PBE0": 2.5, "HISS": 0.9, "HSE06, relaxed": 2.8}, "range_in_decades": 1.9, "H's_rate_over_D's": 3.3}, "250 °C": {"prefactor_THz": 76.0, "log10_of_the_rate_per_second": {"HSE06": 5.6, "DD-PBE0": 5.5, "HISS": 4.4, "HSE06, relaxed": 5.7}, "range_in_decades": 1.4, "H's_rate_over_D's": 2.1}, "400 °C": {"prefactor_THz": 54.0, "log10_of_the_rate_per_second": {"HSE06": 7.3, "DD-PBE0": 7.2, "HISS": 6.3, "HSE06, relaxed": 7.4}, "range_in_decades": 1.1, "H's_rate_over_D's": 1.8}}, "notes": ["At the saddle, in r²SCAN, the highest filled level lies over the conduction edge or within 0.3 eV of it, so in a larger cell the band may take its electrons.", "At the end, in r²SCAN, the highest filled level lies over the conduction edge or within 0.3 eV of it, so in a larger cell the band may take its electrons."]}, {"hop": "H moves among the metals", "saddles_on_the_way": 2, "H_moves_Å": [3.18], "film's_change": {"furthest_move": "O by 1.10 Å", "move_over_0.5_Å": "3 O and 3 Zn", "bonds_broken": "1 In–O and 2 Zn–O", "bonds_made": "5 Zn–O"}, "saddle": {"its_unstable_mode_moves_most": "H", "hydrogen": [{"nearest_O_Å": 2.265, "its_metals": "Zn at 1.71 Å (4 O), Zn at 1.73 Å (4 O)", "Bader_charge_e": -0.41}], "atoms_within_3.5_Å_of_the_moving_H_xyz": "H 0.00 0.00 0.00; Zn -0.89 -1.35 0.55; Zn 0.40 -0.57 -1.59; O 1.92 0.36 1.15; O -1.17 -1.78 -1.46; In 0.74 2.07 1.35; O -0.48 1.07 -2.35; O -2.37 -0.49 1.41; Zn 2.68 0.64 -0.66; O 2.41 -1.03 -1.50; O -0.07 -1.90 2.36; Zn -2.38 1.43 1.44; O -2.54 2.15 -0.35; O -0.87 1.97 2.64", "imaginary_wavenumber_cm⁻¹": 31}, "end": {"hydrogen_is": "H on metal", "hydrogen": [{"nearest_O_Å": 2.395, "its_metals": "Zn at 1.86 Å (4 O), In at 1.89 Å (4 O), Zn at 2.03 Å (4 O)", "Bader_charge_e": -0.43}]}, "end_over_the_start_eV": {"r²SCAN": 0.88, "HSE06": 0.75, "DD-PBE0": 0.76, "HISS": 0.74, "HSE06, relaxed": 0.76}, "barrier_eV": {"r²SCAN": 1.1, "HSE06": 1.04, "DD-PBE0": 1.04, "HISS": 1.0}, "barrier's_range_across_methods": {"eV": 0.1, "percent_of_their_mean": 10}, "zero-point_change_eV": 0.01, "rates": {"100 °C": {"prefactor_THz": 4.0, "log10_of_the_rate_per_second": {"r²SCAN": -2.2, "HSE06": -1.5, "DD-PBE0": -1.5, "HISS": -0.9}, "range_in_decades": 1.4, "H's_rate_over_D's": 1.2}, "250 °C": {"prefactor_THz": 3.9, "log10_of_the_rate_per_second": {"r²SCAN": 2.0, "HSE06": 2.6, "DD-PBE0": 2.6, "HISS": 3.0}, "range_in_decades": 1.0, "H's_rate_over_D's": 1.1}, "400 °C": {"prefactor_THz": 3.9, "log10_of_the_rate_per_second": {"r²SCAN": 4.4, "HSE06": 4.8, "DD-PBE0": 4.8, "HISS": 5.1}, "range_in_decades": 0.8, "H's_rate_over_D's": 1.1}}, "notes": ["At the saddle, relaxing in HSE06 led to another structure, with a move of 0.7 Å, so that has no value."]}]}], "note_on_the_runs": "A run of rough relaxations has up to four, with the time of all and the steps of the longest.", "run_times": ["rough r²SCAN relaxations of a search, in our DFT code, 11 runs (163 atoms): 77 to 556 s each on 8 vCPUs (AMD EPYC, Intel Xeon).", "rough r²SCAN bands, with their saddles and descents, in our DFT code, 44 runs (163 atoms): 107 to 2,311 s each on 8 vCPUs (AMD EPYC).", "r²SCAN saddle search and single point, in our DFT code, 6 runs (163 atoms): 289 to 366 s each on 8 vCPUs (AMD EPYC).", "single points in HSE06, DD-PBE0, HISS, with the search for lower states, in our DFT code, 10 runs (163 atoms): 36 to 90 s each on one H200.", "HSE06 saddle search and single point, in our DFT code, 5 runs (163 atoms): 27 to 41 s each on one H200.", "r²SCAN relaxation and single point, in our DFT code, 5 runs (163 atoms): 226 to 345 s each on 8 vCPUs (AMD EPYC).", "HSE06 relaxation and single point, in our DFT code, 5 runs (163 atoms): 20 to 30 s each on one H200.", "the whole cell's rough r²SCAN force constants, by finite differences, in our DFT code, 7 runs (163 atoms): 152 to 208 s each on one H200."]}